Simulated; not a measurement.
{"formula": "Nb3Ni4Ge4", "space_group": "Immm", "property": "relaxed structure and formation energy", "method": {"name": "r²SCAN", "program": "dft", "known_error": "On magnetic metals in our tests, it missed measured formation enthalpies by 0.08 eV per atom and volumes by 2% on average. Its competing phases and elements may have used any of our builds. Put on one zero, their energies agreed within 0.13 meV per atom in nine of ten, but about one magnetic run in fifty ended in another state."}, "notes": ["A learned potential took the relaxation's first steps, and DFT finished it. No distortion of lower symmetry was looked for, except any that an order of spins or orbitals brings, so the crystal may be unstable against one.", "The hull is built from a list of measured and predicted phases of these elements, in the same method. Most of those were relaxed by a learned potential and then loosely by DFT, which in a few left the potential's cell as it was.", "In our tests the cohesive energies of 22 transition metals missed by 0.4 eV per atom on average, and a compound carries its elements' errors in proportion.", "The states at the Fermi level are averaged over about 0.1 eV.", "A label such as Nb1 counts that element's sites, in the structure's order.", "The formation energy is relative to bcc Nb, ferromagnetic fcc Ni and diamond Ge.", "Our list of phases has no other structure of this formula, so none was compared."], "caution": "Some of these results are doubtful; see the notes after them.", "values": {"formation_energy_eV_per_atom": -0.404, "energy_above_hull_meV_per_atom": 77, "cohesive_energy_eV_per_atom": 5.26, "band_gap_eV": 0.0, "states_at_fermi_level_per_eV_per_atom": 0.83, "unenhanced_sommerfeld_coefficient_mJ_per_K2_per_mol_of_atoms": 1.95, "density_g_per_cm3": 8.66, "volume_Å3_per_atom": 14.01, "magnetic_order": "ferromagnetic", "kind_of_order_is_decided_in_this_method": false, "net_moment_μB_per_formula_unit": 1.42, "dimensions_of_bonding": 3, "is_polar": false, "nearest_neighbours_Å": {"Ni–Ge": 2.3, "Nb–Ge": 2.69}, "neighbours": {"Nb1": "6 Ge (2 at 2.69 and 4 at 2.70 Å), 8 Ni at 3.19 Å and 4 Nb at 3.57 Å", "Nb2": "6 Ge (4 at 2.76 and 2 at 2.81 Å), 6 Ni (4 at 2.82 and 2 at 2.85 Å) and 3 Nb (1 at 2.98 and 2 at 3.57 Å) [2 more Ge at 3.46 Å]", "Ni": "4 Ge (1 at 2.30, 2 at 2.35 and 1 at 2.37 Å), 3 Ni (1 at 2.58 and 2 at 2.71 Å) and 3 Nb (2 at 2.82 and 1 at 2.85 Å)", "Ge1": "2 Ni at 2.30 Å (149° apart), 1 Ge at 2.66 Å and 6 Nb (2 at 2.70 and 4 at 2.76 Å)", "Ge2": "6 Ni (4 at 2.35 and 2 at 2.37 Å) and 3 Nb (1 at 2.69 and 2 at 2.81 Å)"}, "lowest_mixture_of_other_formulas": [{"formula": "NbNiGe", "space_group": "Pnma", "share_of_atoms": 0.818, "formation_energy_eV_per_atom": -0.529, "structure_is_from": "the Materials Project"}, {"formula": "NiGe", "space_group": "Pnma", "share_of_atoms": 0.182, "formation_energy_eV_per_atom": -0.263, "structure_is_from": "the Materials Project"}], "energy_above_that_mixture_meV_per_atom": 77}, "structure": {"cell": {"a": 3.801, "b": 6.484, "c": 12.505}, "sites": [["Nb", "2a", 0, 0, 0], ["Nb", "4j", 0.5, 0, 0.3808], ["Ni", "8l", 0, 0.3008, 0.3227], ["Ge", "4h", 0, 0.2049, 0.5], ["Ge", "4i", 0, 0, 0.2155]], "relaxed_in": "r²SCAN", "before_relaxation": {"source": "a calculated one from the Alexandria database", "space_group": "Immm", "cell": {"a": 3.834, "b": 6.548, "c": 12.61}, "sites": [["Nb", "2a", 0, 0, 0], ["Nb", "4j", 0.5, 0, 0.3815], ["Ni", "8l", 0, 0.3012, 0.3229], ["Ge", "4h", 0, 0.2048, 0.5], ["Ge", "4i", 0, 0, 0.216]]}}, "notes_on_the_results": {"notes": ["The magnetic order is undecided, since the lowest states are too close to rank with confidence. DFT often gives a metal weak moments that the real one lacks, so this one's may not be real."]}, "run_times": {"relaxation_and_ground_state": ["The learned potential PET-OMat, first guess at the structure, which DFT may not use (11 atoms): 12 s on 4 vCPUs (AMD EPYC).", "r²SCAN single point, 13 runs (11 atoms): from 8 s (243 k-points, light settings) to 2.9 min (243 k-points, spin-polarised, light settings) on 4 vCPUs, summing to 9.9 min.", "r²SCAN single point, 21 runs (spin-polarised): from 11 s (22 atoms, 120 k-points, light settings) to 79 s (22 atoms, 150 k-points, light settings) on 16 vCPUs (AMD EPYC), summing to 12 min.", "r²SCAN relaxation, 2 runs (11 atoms): 12 s (648 k-points, 4 steps) and 17 s (240 k-points, spin-polarised, 5 steps) on 16 vCPUs (AMD EPYC).", "r²SCAN single point with band energies (11 atoms, 648 k-points, bands at 249 k-points, spin-polarised): 35 s on 16 vCPUs (AMD EPYC).", "Together these used 4.1 vCPU-hours."]}}